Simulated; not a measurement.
{"formula": "La3S4", "space_group": "I-43d", "property": "relaxed structure and formation energy", "method": {"name": "r²SCAN", "program": "dft", "known_error": "On compounds other than oxides and halides in our tests, it missed measured formation enthalpies by 0.06 eV per atom and volumes by 1.6% on average. Its competing phases and elements may have used any of our builds. Put on one zero, their energies agreed within 0.13 meV per atom in nine of ten, but about one magnetic run in fifty ended in another state."}, "notes": ["A learned potential took the relaxation's first steps, and DFT finished it. No distortion of lower symmetry was looked for, except any that an order of spins or orbitals brings, so the crystal may be unstable against one.", "The hull is built from a list of measured and predicted phases of these elements, in the same method. Most of those were relaxed by a learned potential and then loosely by DFT, which in a few left the potential's cell as it was.", "The states at the Fermi level are averaged over about 0.1 eV.", "The formation energy is relative to double hcp La and orthorhombic S₈."], "values": {"formation_energy_eV_per_atom": -2.469, "energy_above_hull_meV_per_atom": 25, "cohesive_energy_eV_per_atom": 5.84, "band_gap_eV": 0.0, "states_at_fermi_level_per_eV_per_atom": 0.94, "unenhanced_sommerfeld_coefficient_mJ_per_K2_per_mol_of_atoms": 2.21, "density_g_per_cm3": 5.39, "volume_Å3_per_atom": 23.99, "magnetic_order": "none", "dimensions_of_bonding": 3, "is_polar": false, "nearest_neighbours_Å": {"La–S": 2.95}, "neighbours": {"La": "8 S (4 at 2.95 and 4 at 3.12 Å)", "S": "6 La (3 at 2.95 and 3 at 3.12 Å)"}, "lowest_mixture_of_other_formulas": [{"formula": "La2S3", "space_group": "Pnma", "share_of_atoms": 0.714, "formation_energy_eV_per_atom": -2.517, "structure_is_from": "the Materials Project"}, {"formula": "LaS", "space_group": "Fm-3m", "share_of_atoms": 0.286, "formation_energy_eV_per_atom": -2.435, "structure_is_from": "the Materials Project"}], "energy_above_that_mixture_meV_per_atom": 25}, "measured": ["Measured at an unlisted temperature: a = 8.730 Å (Bulletin de la Societe Chimique de France, page 30, 1969; COD 1539565). The relaxed volume is 1.0% larger. In the measured cell, the relaxed fractional coordinates put every atom within 0.01 Å of its measured place.", "The measured superconducting critical temperature is 8.25 K, by two different methods (Guthrie and Palmer, Physical Review, 1966).", "Measured: cohesive energy 971.2 kcal/mol.", "Measured: density 5.44 g/cm³ (x-ray).", "Measured: density 5.34 g/cm³ (pycnometry).", "Measured: formation enthalpy -401 kcal/mol (298 K).", "Measured: formation enthalpy -2.48 eV/atom (298 K).", "Measured: volume 23.76 Å³/atom (diffraction).", "Measured: volume 23.52 Å³/atom (diffraction)."], "structure": {"cell": {"a": 8.758}, "sites": [["La", "12a", 0.375, 0, 0.25], ["S", "16c", 0.0746, 0.0746, 0.0746]], "relaxed_in": "r²SCAN", "before_relaxation": {"source": "a measured one from the Crystallography Open Database", "space_group": "I-43d", "cell": {"a": 8.73}, "sites": [["La", "12a", 0.375, 0, 0.25], ["S", "16c", 0.075, 0.075, 0.075]]}}, "notes_on_the_results": {"notes": ["Through its 8 S, La shares faces with 8 La, edges with 4 La, and corners with 8 La.", "Learned potentials relaxed some other structures of this formula and put them higher, and DFT didn't calculate them. The nearest is in space group I4/mmm, and is estimated to lie about 75 meV per atom higher.", "The relaxed crystal is itself among the listed phases, one from the Materials Project, and the Materials Project or the COD lists a sample in its space group.", "No lower state came from starting with parallel or opposed spins."]}, "run_times": {"relaxation_and_ground_state": ["r²SCAN single point, 9 runs (14 atoms): from 6 s (5×5×5 k-mesh, light settings) to 22 s (5×5×5 k-mesh, spin-polarised, light settings) on 4 vCPUs (AMD EPYC), summing to 1.8 min.", "r²SCAN single point, 3 runs (spin-polarised, light settings): from 9 s (14 atoms, 5×5×5 k-mesh) to 26 s (28 atoms, 64 k-points) on 16 vCPUs (AMD EPYC), summing to 56 s.", "r²SCAN relaxation (14 atoms, 5×5×5 k-mesh, 4 steps): 15 s on 16 vCPUs (Intel Xeon).", "r²SCAN single point with band energies (14 atoms, 6×6×6 k-mesh, bands at 47 k-points): 8 s on 16 vCPUs (AMD EPYC).", "Together these used 28 vCPU-minutes."]}}